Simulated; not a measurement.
{"formula": "BaCoOS", "space_group": "Cmcm", "property": "surface energy and band edges", "of": {"face": "(1 3 0)", "termination": "Co, with Ba at 0.36 Å beneath it as cut"}, "method": {"name": "r²SCAN on a slab, with HSE06 for the band edges that are marked so", "program": "dft", "known_error": "Magnets with a gap are untested, and on ten faces of other crystals ionisation energies were on average 0.8 eV too low in r²SCAN and 0.4 eV off in HSE06, and up to 1.7 and 1.1 too low."}, "notes": ["The slab was started in the crystal's magnetic order, and no other was tried at the face.", "The band edges are the crystal's own, and leave out the face's states in the gap.", "The moments are sizes, for each element's outermost atoms, however deep those lie. Each is within a sphere whose radius is about 0.4 of its atom's shortest bond, so a change in that bond at the face changes the value by that alone.", "The cut breaks 7.6 Ba–O (2.89 Å), 3.8 Ba–S (3.21 Å) and 3.8 Co–S (2.31 Å) bonds per nm², for the two new faces together.", "The slab's atoms weren't shaken in DFT, so any distortion that orders the orbitals at the face may have been missed. In our tests with a U on six faces whose ions have a choice of orbitals, shaking lowered two surface energies, by 12 and 23%.", "The slab is bare and stoichiometric. A learned potential (PET-OMat) chose its cut and starting positions, from which r²SCAN relaxed it, with its middle held. A reconstruction may have been missed.", "The remaining notes are on the crystal's structure and ground state.", "r²SCAN can choose the wrong magnetic order, or give one to a crystal that really has none.", "r²SCAN puts the magnetic metals Cr, Fe and Co too low in energy beside many of their compounds, so this crystal's energy above the hull may be too high."], "caution": "The crystal's structure or ground state is in some doubt; see the notes after the results.", "values": {"surface_energy_J_per_m2": 0.56, "ionisation_energy_eV": 3.62, "electron_affinity_eV": 2.33, "ionisation_energy_hse06_eV": 4.61, "electron_affinity_hse06_eV": 1.49, "gap_at_face_eV": 1.18, "empty_surface_states_below_conduction_bottom_eV": 0.12, "tensile_surface_stress_averaged_over_directions_N_per_m": 0.2, "outer_atoms_move_out_from_slab_middle_A": {"Co": -0.49}, "moment_within_spheres_of_topmost_atoms_μB": {"Co": 2.1}, "their_moment_within_spheres_in_the_crystal_μB": {"Co": 2.19}}, "structure": {"cell": {"a": 3.961, "b": 12.708, "c": 6.089}, "sites": [["Ba", "4c", 0, 0.386, 0.25], ["Co", "4c", 0, 0.0939, 0.25], ["O", "4a", 0, 0, 0], ["S", "4c", 0, 0.6874, 0.25]], "relaxed_in": "r²SCAN", "starting_structure": "a calculated one from the Materials Project", "slab": {"atoms": 48, "thickness_A": 17.4, "surface_cell": {"a": 6.09, "b": 8.7, "gamma": 90.0}}}, "ground_state": {"method": "r²SCAN", "program": "dft", "energy_above_hull_meV_per_atom": 15, "magnetic_order": "antiferromagnetic"}, "notes_on_the_results": {"notes": ["The remaining notes are on the crystal's structure and ground state.", "Without a U, the gap in r²SCAN of a compound with moments on an open d shell can be several times too narrow."]}, "run_times": {"this_property": ["The learned potential PET-OMat, first guess at the structure, which DFT may not use (16 atoms): 11 s on 4 vCPUs (AMD EPYC).", "The learned potential PET-OMat, screening and relaxations of candidate slabs, 4 runs: from 48 s (at most 96 atoms, 1 face) to 4.8 min (at most 96 atoms, 13 faces) on 16 vCPUs (AMD EPYC), summing to 9.9 min.", "r²SCAN relaxation in a fixed cell, 6 runs (spin-polarised, cell with vacuum): from 29 s (32 atoms, 9 k-points, 6 steps) to 4.5 min (144 atoms, 4 k-points, 6 steps) on 16 vCPUs (AMD EPYC), summing to 8.9 min.", "r²SCAN single point, 9 runs (spin-polarised): from 9 s (16 atoms, 60 k-points) to 4.0 min (144 atoms, 10 k-points, cell with vacuum) on 16 vCPUs (AMD EPYC), summing to 11 min.", "r²SCAN single point, 3 runs (spin-polarised): from 26 s (16 atoms, 48 k-points) to 44 s (32 atoms, 4 k-points, cell with vacuum) on 4 vCPUs (AMD EPYC), summing to 1.7 min.", "r²SCAN single point with band energies, 3 runs (spin-polarised, cell with vacuum): from 69 s (48 atoms, 12 k-points, bands at 16 k-points) to 8.8 min (144 atoms, 10 k-points, bands at 10 k-points) on 16 vCPUs (AMD EPYC), summing to 11 min.", "r²SCAN single point with band energies (16 atoms, 24 k-points, bands at 1 k-point, spin-polarised): 18 s on 4 vCPUs (AMD EPYC).", "HSE06 single point with band energies (16 atoms, 24 k-points, bands at 3 k-points, spin-polarised): 32 s on 16 vCPUs (Intel Xeon).", "HSE06 single point, 2 runs (32 atoms, 4 k-points, spin-polarised, cell with vacuum): 1.7 to 1.8 min each on 16 vCPUs.", "HSE06 single point (96 atoms, 3 k-points, spin-polarised, cell with vacuum): 6.5 min on 32 vCPUs (AMD EPYC).", "Together these used 16 vCPU-hours.", "These runs were for 3 cuts of its faces together."]}}